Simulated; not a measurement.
{"formula": "Mg6AuIn", "space_group": "P-6m2", "property": "Mössbauer parameters", "of": {"nucleus": "197Au"}, "method": {"name": "r²SCAN", "program": "dft", "known_error": "Those of linear gold(I) were 11 to 38% too small, and those of square-planar gold(III) up to 1.9 mm/s off, most of all where the measured one is near zero."}, "notes": ["Spin–orbit coupling is left out, which can move the gradients at and beside Au and In. In our tests it moved some heavy elements' by next to nothing, and Bi's in Bi₂Se₃ by over half.", "The line was fitted to shifts from −1.47 to +2.45 mm/s, so one outside that range may be further off."], "structure": {"cell": {"a": 6.213, "c": 4.873}, "sites": [["Mg", "3j", 0.5003, 0.4997, 0], ["Mg", "3k", 0.8403, 0.1597, 0.5], ["Au", "1a", 0, 0, 0], ["In", "1d", "1/3", "2/3", 0.5]], "relaxed_in": "r²SCAN", "starting_structure": "a calculated one from the Open Quantum Materials Database"}, "values": {"sites": {"Au": {"isomer_shift_mm_per_s": null, "quadrupole_splitting_mm_per_s": -0.44, "Vzz_1e21_V_per_m2": -4.13, "asymmetry": 0, "Vzz_axis": "along c"}}}, "ground_state": {"method": "r²SCAN", "program": "dft", "energy_above_hull_meV_per_atom": 48, "magnetic_order": "none"}, "notes_on_the_results": {"notes": ["The parameters are for atoms at rest. Velocities are for the γ ray of 77.3 keV. The splitting has the sign of eQVzz, for the ground level's tabulated quadrupole moment Q of +547 mb (Stone, IAEA, INDC(NDS)-0833, 2021).", "At Au the isomer shift comes out as +3.96 mm/s.", "By Löwdin's projections in the DFT code, Au's d orbitals hold 9.80 electrons, and dxy + dx²−y² − (dxz + dyz)/2 − dz² is +0.01, with z along the axis of Vzz. These counts move charge from anions to cations, so they compare only between sites with like neighbours, and to about 0.03 electron. A positive imbalance makes Vzz more positive, but uneven p orbitals, which aren't counted, often outweigh it.", "The isomer shift is against a source in Pt, from the density at the nucleus by a straight line that is fitted to the measured shifts of 12 sites. It misses those by nearly a fifth of their range, so the shift isn't given as a value."]}, "run_times": {"this_property": ["r²SCAN single point with electric field gradients (8 atoms, 2,873 k-points): 60 s on 4 vCPUs (Intel Xeon).", "r²SCAN single point with electric field gradients on a coarser k-mesh as a check (8 atoms, 1,300 k-points): 27 s on 4 vCPUs (Intel Xeon).", "r²SCAN single point (8 atoms, 640 k-points): 24 s on 4 vCPUs (Intel Xeon).", "Together these used 7.4 vCPU-minutes."]}}